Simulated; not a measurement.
{"formula": "BaPtZnIn2", "space_group": "P4/nmm", "property": "optical response and colour of a metal", "method": {"name": "r²SCAN", "program": "dft", "known_error": "In our tests on 21 metals, its reflectance near 633 nm missed the measured one by 4 percentage points in the median, but by 19 to 28 in copper, TiN and AuAl₂, and in an earlier test by 38 in VN."}, "notes": ["The spectrum is that of independent particles, without local fields or spin–orbit coupling. The free electrons' damping isn't calculated, but taken as 0.1 eV. The transitions between bands are smeared by 0.1 eV, and their lifetimes, which would smooth peaks and dips, are left out.", "A reflectance is a flat surface's at normal incidence, and the colour is that of its mirror reflection in daylight. They and ε are means over polarisations. The film is free-standing and has that mean ε, and the sunlight is AM1.5G. The sphere is far smaller than the wavelength, and a value for a range is a mean over photon energy.", "The lowest plasmon is taken as the first energy at which ε₁ rises through zero with an ε₂ under 2, or under 5 if that zero is sharp. The strongest peak of energy loss can lie far higher. Over 8 eV ε₁ often grazes zero, so the plasmon can be many eV wide, and another zero could have counted. Its energy hasn't been tested against measurement."], "structure": {"origin_choice": 2, "cell": {"a": 4.736, "c": 11.169}, "sites": [["Ba", "2c", 0.25, 0.25, 0.2478], ["Pt", "2c", 0.25, 0.25, 0.6249], ["Zn", "2a", 0.75, 0.25, 0], ["In", "2b", 0.75, 0.25, 0.5], ["In", "2c", 0.25, 0.25, 0.8682]], "relaxed_in": "r²SCAN", "starting_structure": "a calculated one from the Open Quantum Materials Database"}, "values": {"unscreened_plasma_energy_of_free_electrons_eV": 4.22, "least_unscreened_plasma_energy_over_polarisations_eV": 2.96, "polarisation_of_plasmon_and_onset": "across c", "lowest_plasmon_eV": 10.75, "interband_onset_eV": null, "reflectance_percent": {"450 nm": 48, "550 nm": 65, "633 nm": 66, "650 nm": 67}, "permittivity_at_633_nm": {"ε1": -11, "ε2": 17}, "interband_ε2": {"0.5 eV": 62, "0.75 eV": 36, "1 eV": 29, "1.25 eV": 24, "1.5 eV": 25, "2 eV": 16, "3 eV": 8.1, "5 eV": 4.7}, "plasmonic_quality_−ε1/ε2_at_633_nm": 0.63, "colour_CIELAB": {"L*": 84, "a*": -4, "b*": 13, "C*": 14}, "sunlight_absorbed_by_an_opaque_piece_percent": 36, "daylight_through_a_10_nm_film_percent": 31, "width_of_hyperbolic_range_eV": 0.0, "absorption_of_a_small_sphere_in_water_um2_per_um3": {"400 to 700 nm": 25, "700 to 1350 nm": 5.3}, "mean_interband_ε2_from_800_to_2500_nm": 32}, "ground_state": {"method": "r²SCAN", "program": "dft", "energy_above_hull_meV_per_atom": 55, "magnetic_order": "none"}, "notes_on_the_results": {"notes": ["The free electrons' plasma energy is 4.22 eV (4.7 across c and 3.0 along c). The plasmon is given for light polarised across c, where the crystal conducts best. That polarisation's ε₁ first rises through zero at 1.40 eV, but with an ε₂ of 21 that is too damped to count as a plasmon. The lowest zero that is sharp, or has little loss, is the plasmon at 10.75 eV.", "For light polarised across c, the ε₂ of the transitions between bands is already over 1 at 0.3 eV, the lowest energy that is looked at, so no onset is given. A clear window, in which it stays under 1 just above the plasmon, is looked for only where the plasmon lies under 5 eV.", "At 633 nm, depending on the polarisation, it reflects 65% across c and 68% along c, a contrast of 3 points.", "The absorption of a small sphere of it in water has no strong, clear peak between 0.5 and 5 eV, but rises to 113 μm² per μm³ by 5 eV. The sphere's plasmon needs ε₁ near −3.5 and a small ε₂.", "From 3.56 eV to 3.76 eV, ε₁ is negative for one polarisation and positive for another, and that is the widest of several such stretches. But to count as hyperbolic it has to be larger in size than ε₂ in both, and no such range is 0.05 eV wide. Within that stretch it comes nearest at 3.64 eV, where ε is −1.4 + 7.6i across c and 0.46 + 7.5i along c."]}, "run_times": {"this_property": ["r²SCAN single point with independent-particle optics (10 atoms, 256 k-points, 128-point k-mesh for the optics, 160 bands, k·p interpolation between the k-points): 2.1 min on 4 vCPUs (AMD EPYC)."]}}